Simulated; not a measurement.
{"formula": "AcBiTiO6", "space_group": "P-31c", "property": "Bader charges", "method": {"name": "r²SCAN, with Bader's analysis of the density", "program": "our DFT code", "known_error": "In our tests on over 100 crystals, our DFT code's and VASP's mean charges of an element differed by 0.01 e in the median, and by about 0.3 e at most, in perchlorates, where our DFT code's match a calculation with all the electrons."}, "notes": ["A Bader charge is not an oxidation state: in a salt it's usually smaller, and in an alloy it also counts how the atoms share the space.", "Our own script averages the atoms' charges, and gives any maximum of the density on a bond between two like atoms of a non-metal or metalloid to those atoms.", "The values leave out spin–orbit coupling.", "The remaining notes are on the crystal's structure and ground state.", "The gap in r²SCAN is typically 20 to 30% too narrow, by our tests."], "structure": {"cell": {"a": 5.389, "c": 10.711}, "sites": [["Bi", "2c", "1/3", "2/3", 0.25], ["Ac", "2b", 0, 0, 0], ["Ti", "2d", "2/3", "1/3", 0.25], ["O", "12i", 0.0171, 0.3858, 0.6442]], "relaxed_in": "r²SCAN", "starting_structure": "a calculated one from the Alexandria database"}, "values": {"mean_charges_e": {"Bi": 2.61, "Ac": 2.42, "Ti": 2.35, "O": -1.23}, "mean_basin_volumes_Å3": {"Bi": 12.6, "Ac": 22.9, "Ti": 6.9, "O": 15.4}}, "ground_state": {"method": "r²SCAN", "program": "our DFT code", "energy_above_hull_meV_per_atom": 39, "magnetic_order": "none"}, "run_times": {"this_property": ["Our DFT code, r²SCAN single point with Bader charges (18 atoms, 196 k-points): 44 s on 4 vCPUs (Intel Xeon)."]}}